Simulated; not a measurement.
{"formula": "U4Ru7As6", "space_group": "Im-3m", "property": "relaxed structure and formation energy", "method": {"name": "r²SCAN", "program": "dft", "known_error": "On compounds of Pa to Cm in our tests, with or without rVV10, it missed over 50 measured formation enthalpies by 0.07 to 0.08 eV per atom and 147 volumes by 2.2% on average. Its competing phases and elements may have used any of our builds. Put on one zero, their energies agreed within 0.13 meV per atom in nine of ten, but about one magnetic run in fifty ended in another state."}, "notes": ["A learned potential took the relaxation's first steps, and DFT finished it. No distortion of lower symmetry was looked for, except any that an order of spins or orbitals brings, so the crystal may be unstable against one.", "The values with spin–orbit coupling rest on a further run, with no atom moved and the spins started along c. All the others leave it out. With Pa to Cm we haven't tested the coupling's effect on the formation energy against measurement, and it can differ much between functionals and between programs.", "The hull is built from a list of measured and predicted phases of these elements, in the same method. Most of those were relaxed by a learned potential and then loosely by DFT, which in a few left the potential's cell as it was.", "In our tests the cohesive energies of 22 transition metals missed by 0.4 eV per atom on average, and a compound carries its elements' errors in proportion.", "In our tests the cohesive energies of Th to Cm missed by up to 1 eV per atom.", "The states at the Fermi level are averaged over about 0.1 eV.", "A label such as Ru1 counts that element's sites, in the structure's order.", "Our list of phases has no other structure of this formula, so none was compared.", "A partly filled 5f shell has several states in r²SCAN, and a calculation can end in one that is up to 0.1 eV per atom above the lowest, with another gap and another ranking of the magnetic orders. In our tests, r²SCAN's volumes for metals with moments on uranium ran from 4% too small to 7% too large.", "The moments on uranium are the spins alone, without the orbital moment, which opposes the spin and is usually as large or larger. The real moments on uranium, and their order, may be quite different, and in many such metals they vanish.", "Uranium has no stable isotope, so this crystal is radioactive.", "DFT can miss strong correlation in the 5f bands of uranium, so the real states at the Fermi level may be quite different.", "r²SCAN can give a metal moments that are too large, or that the real one lacks, and can choose the wrong order."], "values": {"formation_energy_eV_per_atom": -0.723, "energy_above_hull_meV_per_atom": 0, "cohesive_energy_eV_per_atom": 5.61, "band_gap_eV": 0.0, "states_at_fermi_level_per_eV_per_atom": 0.45, "unenhanced_sommerfeld_coefficient_mJ_per_K2_per_mol_of_atoms": 1.06, "density_g_per_cm3": 12.04, "volume_Å3_per_atom": 17.11, "magnetic_order": "antiferromagnetic", "kind_of_order_is_decided_in_this_method": true, "net_moment_μB_per_formula_unit": 0.0, "formation_energy_with_spin_orbit_eV_per_atom": -0.734, "band_gap_with_spin_orbit_eV": 0.0, "states_at_fermi_level_with_spin_orbit_per_eV_per_atom": 0.59, "dimensions_of_bonding": 3, "is_polar": false, "nearest_neighbours_Å": {"Ru–As": 2.61, "U–Ru": 2.95}, "neighbours": {"U": "6 Ru at 2.95 Å and 6 As at 3.00 Å [UAs₆ octahedron, angles 76 to 104°]", "Ru1": "6 As at 2.61 Å [RuAs₆ octahedron]", "Ru2": "4 As at 2.61 Å, 4 Ru at 2.95 Å and 4 U at 2.95 Å", "As": "5 Ru at 2.61 Å and 4 U at 3.00 Å"}, "lowest_mixture_of_other_formulas": [{"formula": "UAs", "space_group": "R-3m", "share_of_atoms": 0.471, "formation_energy_eV_per_atom": -1.202, "structure_is_from": "the Materials Project"}, {"formula": "Ru", "share_of_atoms": 0.353}, {"formula": "RuAs2", "space_group": "Pnnm", "share_of_atoms": 0.176, "formation_energy_eV_per_atom": -0.451, "structure_is_from": "the Materials Project"}], "energy_above_that_mixture_meV_per_atom": -77}, "measured": ["Measured at an unlisted temperature: a = 8.305 Å (Journal of Alloys and Compounds 302, 1, 2000; COD 1521675). The relaxed volume is 1.6% larger. In the measured cell, the relaxed fractional coordinates put every atom within 0.01 Å of its measured place.", "Measured: volume 16.85 Å³/atom (diffraction)."], "structure": {"cell": {"a": 8.349}, "sites": [["U", "8c", 0.25, 0.25, 0.25], ["Ru", "2a", 0, 0, 0], ["Ru", "12d", 0.25, 0, 0.5], ["As", "12e", 0.3132, 0, 0]], "relaxed_in": "r²SCAN", "before_relaxation": {"source": "a measured one from the Crystallography Open Database", "space_group": "Im-3m", "cell": {"a": 8.305}, "sites": [["U", "8c", 0.25, 0.25, 0.25], ["Ru", "2a", 0, 0, 0], ["Ru", "12d", 0.25, 0, 0.5], ["As", "12e", 0.3128, 0, 0]]}}, "notes_on_the_results": {"notes": ["Through its 6 As, U shares faces with 2 Ru, edges with 6 U and 6 Ru, and corners with 6 U (U–As–U 160°) and 12 Ru. Through its 6 As, Ru1 shares faces with 8 U, and corners with 24 Ru (Ru–As–Ru 127°). Through its 4 As, Ru2 shares edges with 4 U and 6 Ru, and corners with 8 U and 4 Ru (Ru–As–Ru 127°).", "The formation energy is relative to α-U, hcp Ru and black As (not its usual form).", "The relaxed crystal is itself among the listed phases, one from the Materials Project, and the Materials Project or the COD lists a sample in its space group."]}, "run_times": {"relaxation_and_ground_state": ["r²SCAN single point, 5 runs (17 atoms): from 13 s (6×6×6 k-mesh, light settings) to 28 s (256 k-points, spin-polarised, light settings) on 4 vCPUs (AMD EPYC), summing to 1.9 min.", "r²SCAN single point, 9 runs (spin-polarised): from 14 s (17 atoms, 6×6×6 k-mesh, light settings) to 3.5 min (68 atoms, 64 k-points, light settings) on 16 vCPUs (AMD EPYC), summing to 7.4 min.", "r²SCAN relaxation (17 atoms, 6×6×6 k-mesh, spin-polarised, 6 steps): 2.3 min on 16 vCPUs (AMD EPYC).", "r²SCAN single point with band energies (34 atoms, 256 k-points, bands at 36 k-points, spin-polarised): 72 s on 16 vCPUs (AMD EPYC).", "r²SCAN single point with density of states (34 atoms, 32 k-points, 256-point k-mesh for the density of states, spin-polarised): 33 s on 16 vCPUs (AMD EPYC).", "r²SCAN+SOC single point with density of states (34 atoms, 32 k-points, 256-point k-mesh for the density of states): 3.0 min on 16 vCPUs (AMD EPYC).", "Together these used 4.0 vCPU-hours."]}}